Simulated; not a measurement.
{"film": "amorphous La₂Hf₂O₇", "guest": "Ir", "charge": "0", "method": "Plane-wave PAW DFT in our DFT code, at Γ, in fixed periodic cells with one added atom of the guest. Many starts were proposed by a learned potential, and r²SCAN found every structure here, with a cutoff of 330 eV, coarse grids and a held total spin. Energies are single points at those structures, with a free spin and the program's search for lower electronic states, in r²SCAN, r²SCAN+rVV10 and PBEsol at 570 eV, and in HSE06 and DD-PBE0 at 510 eV. (The cutoffs are smooth, and the program's warnings quote their upper ends, 10% higher.) Another method may prefer another site, spin or path than r²SCAN's. DD-PBE0 is PBE0 with 1/ε∞ of exact exchange, here 0.24. A full shell with a wide gap was tested for a magnetic state only in r²SCAN. There is no spin–orbit coupling, and no thermal or zero-point term. A cell's highest filled and lowest empty Kohn–Sham levels are given where they lie at the guest, shifted for its images, which can put them outside the gap.", "cells": "The film is modelled by 6 periodic cells, with no surface, which were chosen from 8 for a low energy and a wide gap. First the learned potential PET-MAD-S 1.6 quenched them from the melt at a median rate of about 80 K/ps, with springs to keep hot anions from pairing. r²SCAN, in an earlier build of our DFT code, then aged each by keeping whichever of over 100 local disturbances lowered it, and r²SCAN+rVV10 relaxed it to zero stress. This record uses 2 of them.", "check_against_measurements": "This film and charge haven't been checked. In the method's main check, which it missed, singly charged ions' barriers in SiO₂ and As₂Se₃ were about a quarter too low. Six looser comparisons were from 56% too low to 31% too high, and four disputed or doubtful measurements were missed by factors of 2 to 9.", "known_errors": "Cells' barriers scatter by a median 21% of their mean. A missed chain leaves a barrier too high, and a missed site too low. Searched twice as hard from another seed, 11 barriers under 2.8 eV moved by a mean of 7% (37% at worst). Higher ones are usually too high: 11 moved by a mean of 12% (39% at worst), mostly downwards. The RPA, at r²SCAN's structures, differed from 113 full shells' barriers by a mean of 4%, and VASP's r²SCAN from 14 barriers by 1%. In cells four times as large, 9 barriers at charge +1 moved by a mean of 1.4%, and 3 other saddles weren't found again. Real films have rarer and deeper traps, and other defects, than a few small cells do.", "film_alone": {"atoms_in_a_cell": {"Hf": 20, "La": 20, "O": 70}, "density_g_per_cm3": 7.73, "r²SCAN_permittivity_at_Γ_as_a_median_of_three_cells": {"static": 21.91, "optical": 4.13}, "gap_at_Γ_eV": {"r²SCAN": 4.1, "r²SCAN+rVV10": 4.03, "PBEsol": 3.6, "HSE06": 5.19, "DD-PBE0": 5.84}}, "definitions": "A cell's barrier is the highest top on the lowest chain of hops found that takes the guest from its lowest site to a site at least 10 Å away, and counts from the lowest site. The search, in r²SCAN, pulled the guest from the low sites in many directions, ran elastic bands between some of them, converged the saddles that mattered, and relaxed to both sides of each. The other methods were run only at the first site and r²SCAN's one or two highest tops, so they can miss their own highest. It's that atom's own barrier, with no field and no other defect. The charge is the whole cell's, and the barrier has no correction for its images. The film's strain energy is that of its atoms as they stand, with the guest taken away, over the untouched film. Its lasting change compares the last site with the first, each emptied and relaxed. Two of the film's atoms count as bonded up to 0.33 Å over their covalent radii's sum, unless both are Si, Ge, B or P and they share two or more N, O or C neighbours. A bond is listed as broken or made only if their distance also changes by over 0.5 Å, and a metal's contacts with metals, Si or Ge aren't listed.", "this_charge's_mean_energy_over_the_stablest_at_mid-gap_eV": {"r²SCAN": 0.49, "HSE06": 0.84}, "mean_barrier_eV": {"r²SCAN": 2.15, "r²SCAN+rVV10": 2.15, "PBEsol": 1.73, "HSE06": 2.11, "DD-PBE0": 2.13}, "methods_spread_percent_of_r²SCAN's": 20, "methods_agree_on_the_cells'_order": false, "rates": {"about": "log₁₀ of the rate a second of such a move, from each method's mean barrier, with an assumed prefactor of 10¹³ a second, no field, and the film and the charge unchanged. An error of 0.2 eV is 1.5 powers of ten at 400 °C.", "100 °C": {"r²SCAN": -16.0, "r²SCAN+rVV10": -16.0, "PBEsol": -10.4, "HSE06": -15.5, "DD-PBE0": -15.8, "r²SCAN's_slowest_and_fastest_cells": [-16.6, -15.5]}, "400 °C": {"r²SCAN": -3.1, "r²SCAN+rVV10": -3.1, "PBEsol": 0.0, "HSE06": -2.8, "DD-PBE0": -2.9, "r²SCAN's_slowest_and_fastest_cells": [-3.4, -2.8]}}, "by_cell": {"cell 1": {"search": "193 pulls and 12 bands met 116 sites and 19 converged saddles, in 7,916 force calls, of which the last 4,020 gained little or nothing.", "barrier_eV": {"r²SCAN": 2.11, "r²SCAN+rVV10": 2.11, "PBEsol": 1.84, "HSE06": 2.15, "DD-PBE0": 2.16}, "r²SCAN": {"lowest_site": {"film's_bonds_changed": "none", "neighbours_Å": "O 1.95, O 2.01, La 2.79", "guest's_Bader_charge_e": -0.1, "cell's_moment_μB": 1.0, "guest's_Hirshfeld_moment_μB": 0.76, "highest_filled_level": {"over_the_film's_valence_edge_eV": 1.5, "share_on_the_guest": 0.61}, "lowest_empty_level": {"over_the_film's_valence_edge_eV": 2.64, "share_on_the_guest": 0.66}, "film's_strain_energy_eV": 1.18, "atoms_within_3.6_Å_of_the_guest_xyz": "O 1.27 1.43 0.40; O -1.24 -1.38 -0.77; La -0.90 2.63 0.31; Hf -2.88 -0.46 -0.08; La 0.12 -3.08 0.39; O 1.09 -2.02 -2.12; La -0.64 -0.50 -3.11; O -1.48 1.87 -2.38; O -2.69 -1.06 1.86; O -3.14 1.54 -0.06; O 1.41 -2.35 2.25"}, "highest_top": {"distance_from_the_lowest_site_Å": 10.8, "film's_bonds_changed_since_then": {"broken": {"La–O": 2}, "made": {"La–O": 1}}, "neighbours_Å": "O 1.92, O 2.17, O 2.34, La 2.61", "guest's_Bader_charge_e": -0.0, "cell's_moment_μB": 1.0, "guest's_Hirshfeld_moment_μB": 0.66, "highest_filled_level": {"over_the_film's_valence_edge_eV": 2.16, "share_on_the_guest": 0.53}, "lowest_empty_level": {"over_the_film's_valence_edge_eV": 3.56, "share_on_the_guest": 0.52}, "film's_strain_energy_eV": 2.52, "atoms_within_3.6_Å_of_the_guest_xyz": "O 1.12 0.23 -1.55; O -0.34 1.26 1.74; O -1.40 -1.30 1.35; La 1.45 -0.30 2.15; La -2.56 1.09 1.10; La -0.47 -1.35 -2.68; Hf 2.91 -0.86 -1.04; O 3.17 0.53 0.42; O -0.99 -3.02 -0.96; O -3.12 0.35 -1.09; La 2.39 2.43 -0.84"}, "hops": [{"top_eV": 1.29, "neighbours_at_the_top_Å": "O 2.08, O 2.28, O 2.65, La 2.87, La 3.10", "next_site_eV": 0.4, "neighbours_there_Å": "O 1.97, O 2.02, La 2.71, La 3.72", "guest_moves_Å": 2.2, "film's_largest_move_Å": 0.4, "lesser_sites_passed": 1}, {"top_eV": 1.93, "neighbours_at_the_top_Å": "O 1.94, O 2.15, O 2.39, La 2.80, La 3.02", "next_site_eV": 0.38, "neighbours_there_Å": "O 1.95, O 1.96, La 3.10", "guest_moves_Å": 3.2, "film's_largest_move_Å": 1.0, "lesser_sites_passed": 1}, {"top_eV": 1.47, "top_is": "the highest point of a pull or a band, as no saddle converged", "neighbours_at_the_top_Å": "O 2.08, O 2.09, O 2.57, La 2.79, La 2.99", "next_site_eV": 0.11, "neighbours_there_Å": "O 1.93, O 2.04, La 2.91", "guest_moves_Å": 3.8, "film's_largest_move_Å": 1.3, "lesser_sites_passed": 2}, {"top_eV": 1.07, "top_is": "the highest point of a pull or a band, as no saddle converged", "neighbours_at_the_top_Å": "O 1.99, O 2.12, O 2.42, La 2.90, La 2.99", "next_site_eV": 0.37, "neighbours_there_Å": "O 1.93, O 2.07, La 2.93, La 3.20", "guest_moves_Å": 0.9, "film's_largest_move_Å": 1.8, "lesser_sites_passed": 1}, {"top_eV": 1.88, "neighbours_at_the_top_Å": "O 1.95, O 2.09, O 2.51, La 2.67", "next_site_eV": 1.32, "neighbours_there_Å": "O 2.00, O 2.06, O 2.44, La 2.74, La 2.80, La 3.11", "guest_moves_Å": 2.7, "film's_largest_move_Å": 1.5, "lesser_sites_passed": 3}, {"top_eV": 2.11, "neighbours_at_the_top_Å": "O 1.92, O 2.17, O 2.34, La 2.61", "next_site_eV": 0.84, "neighbours_there_Å": "O 1.95, O 1.95, La 2.91, La 2.95, La 3.30", "guest_moves_Å": 2.3, "film's_largest_move_Å": 1.2}], "film's_bonds_changed_at_the_end": {"broken": {"La–O": 4}, "made": {"La–O": 5}}, "lasting_change_in_the_film_eV": 0.4}}, "cell 2": {"search": "9 paths that a learned potential proposed, 361 pulls and 15 bands met 184 sites and 56 converged saddles, in 14,018 force calls, of which the last 3,618 gained little or nothing.", "barrier_eV": {"r²SCAN": 2.19, "r²SCAN+rVV10": 2.2, "PBEsol": 1.63, "HSE06": 2.06, "DD-PBE0": 2.1}, "r²SCAN": {"lowest_site": {"film's_bonds_changed": {"broken": {"Hf–O": 1, "La–O": 7}, "made": {"Hf–O": 2, "La–O": 4}}, "neighbours_Å": "O 2.02, O 2.03, La 2.85, La 3.04", "guest's_Bader_charge_e": -0.05, "cell's_moment_μB": 1.0, "guest's_Hirshfeld_moment_μB": 0.79, "highest_filled_level": {"over_the_film's_valence_edge_eV": 1.25, "share_on_the_guest": 0.62}, "lowest_empty_level": {"over_the_film's_valence_edge_eV": 2.37, "share_on_the_guest": 0.7}, "film's_strain_energy_eV": 0.94, "atoms_within_3.6_Å_of_the_guest_xyz": "O 0.77 -1.19 1.43; O -0.90 1.05 -1.48; La -0.01 -1.12 -2.62; La 1.86 2.03 -1.28; O 2.89 0.44 0.90; La -1.51 -1.14 2.41; La -1.87 2.49 0.39; O -2.78 0.65 1.36; O 2.51 -0.53 -2.17; Hf 1.97 -0.03 2.72; O 0.16 0.81 3.26; O 0.40 3.52 -0.11"}, "highest_top": {"distance_from_the_lowest_site_Å": 6.3, "film's_bonds_changed_since_then": {"broken": {"Hf–O": 3, "La–O": 6}, "made": {"Hf–O": 1, "La–O": 8}}, "neighbours_Å": "O 2.05, O 2.10, O 2.14, O 2.36, Hf 2.70", "guest's_Bader_charge_e": -0.06, "cell's_moment_μB": 1.0, "guest's_Hirshfeld_moment_μB": 0.53, "highest_filled_level": {"over_the_film's_valence_edge_eV": 2.38, "share_on_the_guest": 0.46}, "lowest_empty_level": {"over_the_film's_valence_edge_eV": 3.23, "share_on_the_guest": 0.34}, "film's_strain_energy_eV": 2.66, "atoms_within_3.6_Å_of_the_guest_xyz": "O -0.65 1.68 0.98; O 0.58 -0.42 1.98; O 0.85 -0.19 -1.95; O 0.51 -2.30 -0.12; Hf -1.35 0.29 2.30; Hf -0.43 -1.88 -1.89; La 2.89 -0.12 -0.63; La -2.46 1.88 -0.58; La 1.02 3.19 0.24; O -3.16 0.47 1.48; O 2.74 1.61 1.67"}, "hops": [{"top_eV": 2.18, "neighbours_at_the_top_Å": "O 2.03, O 2.19, O 2.29, Hf 2.74, La 2.75, La 2.91", "next_site_eV": 0.03, "neighbours_there_Å": "O 2.02, O 2.10, O 2.37, Hf 2.86, La 2.89", "guest_moves_Å": 4.8, "film's_largest_move_Å": 2.2, "lesser_sites_passed": 7}, {"top_eV": 2.19, "neighbours_at_the_top_Å": "O 2.05, O 2.10, O 2.14, O 2.36, Hf 2.70", "next_site_eV": 1.09, "neighbours_there_Å": "O 1.98, O 2.02, O 2.24, La 3.00", "guest_moves_Å": 2.8, "film's_largest_move_Å": 1.3, "lesser_sites_passed": 4}, {"top_eV": 1.86, "neighbours_at_the_top_Å": "O 2.02, O 2.04, O 2.59, Hf 2.61, La 3.32", "next_site_eV": 0.8, "neighbours_there_Å": "O 2.00, O 2.18, O 2.28, Hf 2.71, Hf 2.80, La 3.00, La 3.31", "guest_moves_Å": 2.2, "film's_largest_move_Å": 1.3, "lesser_sites_passed": 5}, {"top_eV": 2.14, "neighbours_at_the_top_Å": "O 1.93, O 2.15, O 2.66, La 2.69, La 2.86, La 3.12", "next_site_eV": 0.62, "neighbours_there_Å": "O 1.96, O 2.02, La 2.69, La 3.12", "guest_moves_Å": 3.7, "film's_largest_move_Å": 1.6, "lesser_sites_passed": 5}, {"top_eV": 1.59, "neighbours_at_the_top_Å": "O 1.99, O 2.19, O 2.36, La 2.81, La 2.88", "next_site_eV": 0.55, "neighbours_there_Å": "O 1.90, O 1.96, La 2.79", "guest_moves_Å": 2.0, "film's_largest_move_Å": 0.9}, {"top_eV": 1.64, "neighbours_at_the_top_Å": "O 1.93, O 2.07, O 2.36, La 2.92, La 3.05", "next_site_eV": 1.4, "neighbours_there_Å": "O 1.96, O 1.96, O 2.63, La 2.79", "guest_moves_Å": 1.5, "film's_largest_move_Å": 0.9}], "film's_bonds_changed_at_the_end": {"broken": {"Hf–O": 2, "La–O": 7}, "made": {"Hf–O": 1, "La–O": 7}}, "lasting_change_in_the_film_eV": -0.06}}}, "run_times": ["further relaxations at one charge, in r²SCAN at the searches' cutoff, in our DFT code, 2 runs (111 atoms): 196 to 229 s each on one H100.", "a stretch of the search for hops, in r²SCAN at the searches' cutoff, in our DFT code, 4 runs (111 atoms): 1,102 to 2,550 s each on one H100.", "bands that could complete a lower chain, in r²SCAN at the searches' cutoff, in our DFT code, 2 runs (111 atoms): 75 to 91 s each on one H100.", "single points in r²SCAN, with the search for lower states, in our DFT code, 8 runs (110 to 111 atoms): 159 to 2,253 s each on 8 vCPUs (AMD EPYC 9755, Intel Xeon Platinum 8259CL).", "single points in r²SCAN, then r²SCAN+rVV10, then PBEsol, with the search for lower states, in our DFT code, 6 runs (111 atoms): 350 to 415 s each on 8 vCPUs (AMD EPYC 9755).", "single points in HSE06, then DD-PBE0, with the search for lower states, in our DFT code, 6 runs (111 atoms): 34 to 45 s each on one H100.", "relaxations of the film with the guest taken out, in r²SCAN at the searches' cutoff, in our DFT code, 2 runs (110 atoms): 412 to 469 s each on 4 vCPUs (AMD EPYC 9755).", "searches for saddles and their ends with a learned potential, and not DFT, 2 runs (111 atoms): 439 to 449 s each on one shared H100.", "saddles from proposed paths, in r²SCAN at the searches' cutoff, in our DFT code (111 atoms): 493 s on one H100."]}